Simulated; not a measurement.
{"formula": "MnSc2TiO6", "space_group": "R3", "property": "dielectric response", "method": {"name": "r²SCAN+U (U = 1.7 eV on Mn and 1.4 eV on Ti) finite displacements for the vibrations and the Born charges, by forces and Berry phases, and HSE06 perturbation theory for the electronic permittivity, at 0 K, in its magnetic order", "program": "dft", "known_error": "In our tests of this method on magnetic insulators in which HSE06 gave a value, most of them with a U, the electronic permittivity was typically 5% from the measured one (12 crystals, whose mean errors reached 10%), and the static one typically 7% (15, many measured at room temperature, whose mean errors reached 21%)."}, "notes": ["Perturbation theory here doesn't take r²SCAN with spin, so the electronic permittivity is HSE06's, on the same structure.", "The indices and the reflectance, at normal incidence, hold well below the gap and above the vibrations, and the polarisability is by Clausius and Mossotti's relation. A single permittivity is a mean over directions, and the single index and the reflectance follow from the mean electronic permittivity. The principal indices are listed lowest first, and the birefringence is their spread.", "Tensors have x along a and y in the plane of a and b, and a Born tensor is that of the atom at its site's listed position, with a row for each direction of the field. An element's sites are numbered in the structure's order.", "The listed frequencies are harmonic, at Γ and transverse, with each degenerate set given once. Stability away from Γ wasn't calculated.", "The static permittivity is for a cell that keeps its shape, so it leaves out any part from a piezoelectric strain.", "The remaining notes are on the crystal's structure and ground state.", "In our tests on oxides of divalent Mn or Ni, the gap in r²SCAN with a U was mostly too narrow, by up to 1.8 eV.", "r²SCAN+U can choose the wrong magnetic order, or give one to a crystal that really has none."], "values": {"static_permittivity": 20.9, "electronic_permittivity": 4.53, "ionic_permittivity": 16.3, "refractive_index": 2.13, "principal_refractive_indices": [2.087, 2.149, 2.149], "birefringence": 0.062, "reflectance_below_the_gap": 0.13, "electronic_polarisability_Å3_per_formula_unit": 14.6, "static_permittivity_tensor": [[20.7, 0, 0], [0, 20.7, 0], [0, 0, 21.3]], "electronic_permittivity_tensor": [[4.62, 0, 0], [0, 4.62, 0], [0, 0, 4.36]], "born_charges_e": [{"site": "Mn", "mean": 2.48, "tensor": [[2.54, 0.18, 0], [-0.18, 2.54, 0], [0, 0, 2.35]]}, {"site": "Sc1", "mean": 3.87, "tensor": [[4.32, -0.12, 0], [0.12, 4.32, 0], [0, 0, 2.98]]}, {"site": "Sc2", "mean": 4.15, "tensor": [[3.96, -0.22, 0], [0.22, 3.96, 0], [0, 0, 4.55]]}, {"site": "Ti", "mean": 5.08, "tensor": [[5.31, 0.01, 0], [-0.01, 5.31, 0], [0, 0, 4.6]]}, {"site": "O1", "mean": -2.64, "tensor": [[-3.34, -0.05, 0.89], [-0.15, -2.26, -0.38], [1.03, -0.53, -2.33]]}, {"site": "O2", "mean": -2.55, "tensor": [[-2.98, 0.34, 0.08], [0.34, -2.18, 0.48], [0.1, 0.49, -2.5]]}], "infrared_active_frequencies_cm-1": [155, 208, 231, 252, 276, 282, 312, 347, 360, 403, 416, 441, 449, 489, 496, 555, 628, 667], "permittivity_that_each_adds": [0.49, 1.19, 0.92, 0.39, 1.4, 3.11, 2.7, 1.64, 0.22, 0.07, 2.54, 0.5, 0.17, 0.28, 0.66, 0.0, 0.05, 0.01], "other_optical_frequencies_cm-1": [], "highest_polar_longitudinal_frequency_cm-1": 753}, "structure": {"cell": {"a": 5.263, "c": 14.14}, "sites": [["Mn", "3a", 0, 0, 0], ["Sc", "3a", 0, 0, 0.2172], ["Sc", "3a", 0, 0, 0.7179], ["Ti", "3a", 0, 0, 0.5105], ["O", "9b", 0.0039, 0.3607, 0.7838], ["O", "9b", 0.0504, 0.6758, 0.2773]], "relaxed_in": "r²SCAN+U (U = 1.7 eV on Mn and 1.4 eV on Ti)", "starting_structure": "a calculated one from the Alexandria database"}, "ground_state": {"method": "r²SCAN+U", "program": "dft", "energy_above_hull_meV_per_atom": 30, "magnetic_order": "antiferromagnetic"}, "notes_on_the_results": {"notes": ["Of the 16.3 that the ions add to the mean permittivity, 3.11 comes from the vibration at 282 cm⁻¹ (kinetic energy 52% Sc and 48% O), 2.70 from that at 312 cm⁻¹ (66% O and 28% Sc) and 2.54 from that at 416 cm⁻¹ (89% O). The lowest vibration that adds 0.1 or more is at 155 cm⁻¹ (65% Mn, 15% Sc and 12% O), and adds 0.49. The polar vibrations' mean frequency, weighted by what each adds and taken over inverse squares, is 290 cm⁻¹.", "The lowest optical vibration's kinetic energy is 65% Mn, 15% Sc and 12% O, and the highest one's 99% O.", "For comparison, the crystal was relaxed again and calculated wholly in PBEsol, with a U of 3.9 eV on Mn. Its volume there is 1.0% smaller. Its gap on the k-mesh is then 2.65 eV. That gives a mean electronic permittivity of 5.39 and a static one of 22.9, with the lowest vibration at 150 cm⁻¹. That relaxation, and any run in PBEsol with phonons or Berry phases, count in this record's times, but not in its values."]}, "run_times": {"this_property": ["r²SCAN+U finite-difference Γ-point phonons with their ground state (20 atoms, 64 k-points, spin-polarised): 11 min on 16 vCPUs (Intel Xeon).", "r²SCAN+U single point with Berry-phase polarisation, 21 runs (20 atoms, 6×6×6 k-mesh, spin-polarised): 17 s to 3.0 min each on 16 vCPUs, summing to 24 min.", "HSE06 single point (20 atoms, 25 k-points, spin-polarised): 86 s on 16 vCPUs (Intel Xeon).", "HSE06 DFPT permittivity and Born charges with their ground state (20 atoms, 25 k-points, further k-points of its own for the field's response, spin-polarised): 3.1 min on 32 vCPUs (Intel Xeon).", "PBEsol+U single point (20 atoms, 49 k-points, spin-polarised): 18 s on 4 vCPUs (Intel Xeon).", "PBEsol+U single point (20 atoms, 196 k-points, spin-polarised): 14 s on 16 vCPUs (Intel Xeon).", "PBEsol+U relaxation (20 atoms, 49 k-points, spin-polarised, 6 steps): 11 s on 16 vCPUs (Intel Xeon).", "PBEsol+U single point with band energies, 2 runs (20 atoms, 196 k-points, spin-polarised): 14 s (bands at 48 k-points) and 18 s (bands at 22 k-points) on 16 vCPUs.", "PBEsol+U DFPT Γ-point phonons, permittivity and Born charges with their ground state (20 atoms, 75 k-points, further k-points of its own for the field's response, spin-polarised): 1.8 min on 16 vCPUs (Intel Xeon).", "Together these used 12 vCPU-hours."]}}